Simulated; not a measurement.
{"formula": "C12H14Cl2N2Pd", "space_group": "P-1", "property": "Bader charges", "method": {"name": "r²SCAN+rVV10, with Bader's analysis of the density", "program": "our DFT code", "known_error": "In our tests on over 100 crystals, our DFT code's and VASP's mean charges of an element differed by 0.01 e in the median, and by about 0.3 e at most, in perchlorates, where our DFT code's match a calculation with all the electrons."}, "notes": ["Sites are numbered by element in the order of the structure's list, and are given only where an element's atoms differ by 0.05 e or more.", "A Bader charge is not an oxidation state: in a salt it's usually smaller, and in an alloy it also counts how the atoms share the space.", "Our own script averages the atoms' charges, and gives any maximum of the density on a bond between two like atoms of a non-metal or metalloid to those atoms.", "The remaining notes are on the crystal's structure and ground state.", "In a crystal of molecules, the gap in r²SCAN+rVV10 was typically 35 to 45% narrower than by G₀W₀ in our tests."], "structure": {"cell": {"a": 5.662, "b": 7.127, "c": 8.368, "alpha": 69.81, "beta": 80.12, "gamma": 85.42}, "sites": [["N", "2i", 0.2612, 0.8763, 0.8692], ["H", "2i", 0.071, 0.9434, 0.6669], ["H", "2i", 0.1876, 0.6648, 0.4837], ["H", "2i", 0.2129, 0.3703, 0.0889], ["H", "2i", 0.2689, 0.3899, 0.3722], ["H", "2i", 0.2968, 0.9062, 0.3709], ["H", "2i", 0.4714, 0.7968, 0.0634], ["H", "2i", 0.4952, 0.6976, 0.3943], ["Pd", "1a", 0, 0, 0], ["C", "2i", 0.2315, 0.8694, 0.716], ["C", "2i", 0.3415, 0.7594, 0.4594], ["C", "2i", 0.3686, 0.3024, 0.1482], ["C", "2i", 0.3937, 0.7726, 0.6241], ["C", "2i", 0.4013, 0.3131, 0.3054], ["C", "2i", 0.4574, 0.7914, 0.9376], ["Cl", "2i", 0.0722, 0.3122, 0.7935]], "relaxed_in": "r²SCAN+rVV10", "starting_structure": "a measured one from the Crystallography Open Database"}, "values": {"mean_charges_e": {"N": -1.28, "H": 0.07, "Pd": 0.74, "C": 0.16, "Cl": -0.57}, "charges_of_unlike_sites_e": {"H1": 0.08, "H2": 0.05, "H3": 0.11, "H4": 0.09, "H5": 0.02, "H6": 0.11, "H7": 0.06, "C1": 0.51, "C2": -0.03, "C3": -0.02, "C4": 0.02, "C5": -0.03, "C6": 0.5}, "mean_basin_volumes_Å3": {"N": 11.7, "H": 6.2, "Pd": 18.9, "C": 10.1, "Cl": 30.9}}, "ground_state": {"method": "r²SCAN+rVV10", "program": "our DFT code", "energy_above_hull_meV_per_atom": 187, "magnetic_order": "none"}, "run_times": {"this_property": ["Our DFT code, r²SCAN+rVV10 single point with Bader charges (31 atoms, 144 k-points): 10 s on 16 vCPUs (AMD EPYC)."]}}